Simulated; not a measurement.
{"formula": "Cd2(SO4)(OH)2", "space_group": "C2/c", "property": "Seebeck coefficient against doping and temperature", "of": {"carriers": "electrons"}, "method": {"name": "Boltzmann equation at a constant relaxation time, on r²SCAN's bands with spin–orbit coupling", "program": "The DFT code and BoltzTraP2 26.3.1", "known_error": "In our only tests with gaps over 1 eV in r²SCAN, on three oxides and TiCoSb, whose gaps reach 2.2 eV, it fell short of all 14 measured coefficients, typically by a third."}, "notes": ["BoltzTraP2 interpolated the bands from 224 k-points that symmetry leaves distinct, and misses further points near the edges by about 1 meV.", "Each mass is that of one parabolic band with as many electrons and the same conductivity or Seebeck coefficient.", "The values without an axis are for grains of all orientations side by side. In so low a symmetry the axes are the conductivity's principal ones, which are found anew at each doping and temperature.", "While one sign of carrier conducts, the coefficient depends on how the relaxation time changes with energy, and not on its length. The second set of values has scattering in proportion to the density of states, which in doped crystals missed measurements by more, nearly always falling short, and sometimes had the wrong sign.", "The highest power factor is sought among the dopings of 10¹⁷ to 10²¹ per cm³ that give the coefficient the carriers' own sign, and leave the Fermi level within 0.5 eV of the gap.", "Doping only moves the Fermi level in the static crystal's bands, which is crude at 10²¹ per cm³. Phonon drag and polarons are left out, and whether the crystal can be so doped or so heated isn't calculated.", "The remaining notes are on the crystal's structure and ground state.", "The gap in r²SCAN is typically 20 to 30% too narrow, by our tests."], "caution": "Some of these results are doubtful; see the notes after them.", "values": {"net_doping_per_cm3": [1e+18, 1e+19, 1e+20, 1e+21], "seebeck_coefficient_microvolt_per_K": {"300 K": [-384, -195, -59, null], "600 K": [-474, -279, -110, null], "900 K": [-527, -331, -150, null]}, "seebeck_coefficient_with_scattering_by_density_of_states_microvolt_per_K": {"300 K": [-335, -154, -38, null], "600 K": [-425, -233, -76, null], "900 K": [-478, -282, -109, null]}, "seebeck_coefficient_by_axis_microvolt_per_K": {"best conducting": {"300 K": [-384, -195, -59, null], "600 K": [-474, -279, -110, null], "900 K": [-527, -331, -150, null]}, "second": {"300 K": [-384, -195, -59, null], "600 K": [-474, -279, -110, null], "900 K": [-527, -331, -150, null]}, "third": {"300 K": [-384, -195, -59, null], "600 K": [-474, -279, -110, null], "900 K": [-527, -330, -150, null]}}, "conductivity_over_relaxation_time_1e18_per_ohm_m_s": {"300 K": [0.065, 0.65, 6.2, null], "600 K": [0.064, 0.63, 6.1, null], "900 K": [0.062, 0.62, 6.0, null]}, "conductivity_over_relaxation_time_by_axis_1e18_per_ohm_m_s": {"best conducting": {"300 K": [0.07, 0.7, 6.7, null], "600 K": [0.068, 0.68, 6.6, null], "900 K": [0.067, 0.66, 6.5, null]}, "second": {"300 K": [0.066, 0.65, 6.3, null], "600 K": [0.064, 0.64, 6.2, null], "900 K": [0.063, 0.62, 6.1, null]}, "third": {"300 K": [0.06, 0.6, 5.7, null], "600 K": [0.058, 0.58, 5.6, null], "900 K": [0.057, 0.57, 5.5, null]}}, "fermi_level_above_the_conduction_band_bottom_eV": {"300 K": [-0.05, 0.02, 0.18, null], "600 K": [-0.15, -0.03, 0.16, null], "900 K": [-0.28, -0.1, 0.14, null]}, "conductivity_mass_in_electron_masses": {"300 K": [0.43, 0.43, 0.45, null], "600 K": [0.44, 0.44, 0.46, null], "900 K": [0.45, 0.46, 0.47, null]}, "seebeck_mass_in_electron_masses": {"300 K": [0.43, 0.43, 0.43, null], "600 K": [0.43, 0.43, 0.44, null], "900 K": [0.43, 0.43, 0.44, null]}, "highest_power_factor_over_relaxation_time_1e10_W_per_m_K2_s": {"300 K": 2.7, "600 K": 7.6, "900 K": 14}, "doping_at_that_power_factor_per_cm3": {"300 K": 3e+19, "600 K": 7e+19, "900 K": 1e+20}, "seebeck_coefficient_at_that_power_factor_microvolt_per_K": {"300 K": -130, "600 K": -131, "900 K": -135}, "gap_of_these_bands_eV": 3.37}, "structure": {"cell": {"a": 11.602, "b": 7.753, "c": 6.485, "beta": 116.74}, "sites": [["Cd", "8f", 0.2487, 0.0974, 0.1866], ["H", "8f", 0.0904, 0.1398, 0.6931], ["S", "4e", 0, 0.3132, 0.25], ["O", "8f", 0.0417, 0.2056, 0.108], ["O", "8f", 0.1093, 0.4248, 0.4058], ["O", "8f", 0.1816, 0.1335, 0.7995]], "relaxed_in": "r²SCAN", "starting_structure": "a calculated one from the Materials Project"}, "ground_state": {"method": "r²SCAN", "program": "dft", "energy_above_hull_meV_per_atom": 0, "magnetic_order": "none"}, "notes_on_the_results": {"notes": ["The bands have a gap of 3.37 eV, against a gap of 3.37 eV without spin–orbit coupling.", "Within 0.3 eV of their bottom, the conduction bands have minima at Γ (one valley).", "A null Seebeck coefficient at one doping is where the Fermi level would lie over 0.5 eV beyond the gap, which wasn't calculated."]}, "run_times": {"this_property": ["r²SCAN+SOC single point with band energies, 3 runs (22 atoms, 36 k-points): from 49 s (bands at 48 k-points) to 93 s (bands at 150 k-points) on 16 vCPUs (Intel Xeon), summing to 3.2 min.", "BoltzTraP2, band interpolation and Boltzmann transport (22 atoms, 10 bands, 224 irreducible k-points): 4 s on 4 vCPUs (AMD EPYC).", "BoltzTraP2, band interpolation and search for valleys (22 atoms, 10 bands, 224 irreducible k-points): 2 s on 4 vCPUs (AMD EPYC).", "Together these used 52 vCPU-minutes."]}}